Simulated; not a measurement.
{"formula": "Y2Fe2Si2B", "space_group": "C2/m", "property": "altermagnetism and spin splitting", "method": {"name": "r²SCAN", "program": "dft", "known_error": "Its classing of a given order agreed with a second analysis for all 137 antiferromagnets in our tests, so it is as sure as the calculated order and structure."}, "notes": ["The remaining notes are on the crystal's structure and ground state.", "r²SCAN puts the magnetic metals Cr, Fe and Co too low in energy beside many of their compounds, so one that has been made can seem unstable, most of all where that element is among its competing phases.", "r²SCAN can give a metal moments that are too large, or that the real one lacks, and can choose the wrong order."], "structure": {"cell": {"a": 10.48, "b": 4.038, "c": 6.84, "beta": 129.22}, "sites": [["Y", "4i", 0.4404, 0, 0.1791], ["Fe", "4i", 0.2089, 0, 0.3159], ["Si", "4i", 0.1657, 0, 0.6059], ["B", "2a", 0, 0, 0]], "relaxed_in": "r²SCAN", "starting_structure": "a calculated one, made by putting other elements into a structure from the Materials Project or the Crystallography Open Database and relaxing it with the learned potential PET-OMat"}, "values": {"is_altermagnet": false, "largest_spin_moment_within_a_sphere_μB": 1.15}, "ground_state": {"method": "r²SCAN", "program": "dft", "energy_above_hull_meV_per_atom": 46, "magnetic_order": "antiferromagnetic"}, "notes_on_the_results": {"notes": ["In the calculated order, spins are opposed in all of the Fe–Fe pairs at 2.90 Å and in all at 3.73 Å. The real crystal's pattern can be another.", "It isn't an altermagnet, since an inversion takes one spin's atoms to the other's, which makes the two spins' bands the same at every k-point. None of the orders that were searched is one."]}}